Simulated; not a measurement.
{"title": "First ligand exchange, on hydroxylated rutile SnO₂(110), with 4.7 terminal OH and 4.7 bridging OH per nm²: SnH₄ binds at O–H and loses H as H₂", "sort": "first ligand exchange", "process": "Steps of this sort occur in a precursor's half-cycle of atomic layer deposition. These molecules and this surface are one of many combinations that were calculated for comparison, and need not be a working process.", "equation": "O–H* + SnH₄ → O–SnH₃* + H₂", "notation": "A star marks what is bound to the surface.", "surface": "hydroxylated rutile SnO₂(110), with 4.7 terminal OH and 4.7 bridging OH per nm²", "molecules": ["SnH₄, tin tetrahydride", "H₂, hydrogen"], "series": [{"series": "on several surfaces: SnH₄ binds at X–H and loses H as H₂", "what_changes": "the surface", "here": "hydroxylated rutile SnO₂(110), with 4.7 terminal OH and 4.7 bridging OH per nm²"}, {"series": "on hydroxylated rutile SnO₂(110), with 4.7 terminal OH and 4.7 bridging OH per nm²: SnL₄ binds at O–H and loses L as HL", "what_changes": "the ligand L", "here": "H"}], "method": {"slab": "The slab was cut from the bulk crystal, with 4 trilayers, of which the lowest 2 are held. Water was split on it, at places that were sought with the learned potential PET-MAD and ranked in r²SCAN+rVV10. Its back has the same ending, which is held too. The cell has r²SCAN+rVV10's own lattice constants. Binding on this face changes with the number of layers. On the bare slab, split water is bound about 0.1 eV (6%) more weakly than with five or six. For this record DFT relaxed all but the 90 held atoms of the slab's 180 (Sn₄₈H₂₄O₁₀₈), in a periodic cell of 11.71 by 11.71 Å at 70° (1.29 nm²) that is 32.5 Å high.", "dft": "Plane-wave PAW DFT in our DFT code, with a cutoff of 540 eV (around which the plane waves fade out), the Γ point alone, Gaussian smearing of 0.01 eV and a dipole correction. Each gas is one molecule in a box, at the same cutoff. Structures were converged on r²SCAN+rVV10's own forces, to 0.03 eV/Å unless a doubt says otherwise, by our optimiser, in which a learned potential only chooses the next point. Each energy is then a single point with a search for lower electronic states, magnetic ones included. The values in HSE06-D3(BJ), rev-vdW-DF2, RPBE and ωB97M-V are such single points on r²SCAN+rVV10's structures, and not those methods' own minima or saddles. RPBE has no dispersion term, so can put a state that dispersion binds, as it does a large adsorbed molecule, far too high.", "search": "Paths were searched with the potential PET-MAD (PET-MAD-S 1.6, learned from r²SCAN without spin), with D3(BJ) added. From 28 choices of reacting atoms it relaxed 224 poses with the bonds half made, tried to climb from 32 of them to saddles, and drove the bonds from 20 other starts, and found 47 paths, repeats included. The choices were of these sorts: at an OH bonded to one Sn, with that group's own hydrogen; at an OH bonded to two Sn, with that group's own hydrogen; at an OH bonded to two Sn, with the proton of a neighbour, an OH bonded to one Sn; at an OH bonded to one Sn, with the proton of a neighbour, an OH bonded to one Sn; at an OH bonded to one Sn, with the proton of a neighbour, an OH bonded to two Sn; at an OH bonded to two Sn, with the proton of a neighbour, an OH bonded to two Sn; at an OH bonded to two Sn, with that group's own hydrogen, from a start that also touches an OH bonded to one Sn; at an OH bonded to one Sn, with that group's own hydrogen, from a start that also touches an OH bonded to two Sn; and 3 more. A second learned potential made 177 further searches for saddles and relaxed 200 poses of the adsorbed gas. 10 of the lowest paths were then tried in DFT. The record gives one that runs downhill from the gas if there is one, and otherwise the lowest, preferring those without side reactions. Each saddle has a negative curvature in DFT, and was followed down on both sides. A lower path, or another reaction altogether, may exist. Any barrier between the gas and the path's start wasn't searched for in DFT.", "zero_point_terms": "They are harmonic, from the vibrations of 12 atoms at and around the reacting bonds, with all the others held. Each is for r²SCAN+rVV10's own states, and needn't suit a method whose value is between others.", "warnings": "The optimiser's points go through the program's interface for dynamics, which can warn of a trajectory's energy whenever the search jumps to an unrelated structure. A real change of electronic state at a given structure shows against its single point, and is then listed as a doubt."}, "known_errors": ["This sort of step missed our check against measurements. Against 4 measured apparent activation energies, of silanes with silica's OH and of water with Al–CH₃, with zero-point terms added, r²SCAN+rVV10 was off by 0.27 eV on average (31% of their mean size), and too low in 2. On the same structures the error was 0.26 eV (30%) in HSE06-D3(BJ), 0.28 eV (33%) in rev-vdW-DF2, 0.48 eV (56%) in RPBE. Of 5 differences over 0.3 eV between those cases, r²SCAN+rVV10 had the right sign in 3, and was off by 0.45 eV (55%) on average. One reference was measured in supercritical CO₂, and one is our slope through two measured rates. No barrier of a metal precursor, or on a nitride, was checked. As a rough test of energies, one molecule's ligand exchanges in r²SCAN+rVV10 released this share of a whole cycle's measured heat, which includes the film's condensation: 72% for Al₂O₃.", "In 97 random steps of this kind, searched with one potential, a second search with twice the tries found a path more than 0.1 eV lower, or one with no barrier, in 16, where barriers averaged 0.9 eV. Three slower ones hadn't ended, and neither search can find a mechanism that wasn't among its routes.", "On our structures, mostly of non-metals, VASP's single points repeated 133 of r²SCAN+rVV10's barriers to 0.008 eV on average (1% of their mean size), and 159 reaction energies to 0.012 eV (1%). A finer k-mesh moved such values by under 0.01 eV on average (under 1%), and by 0.17 eV at most.", "Energies are electronic ones, extrapolated to no smearing, with no zero-point, thermal or entropy terms and no spin–orbit coupling. They hold for this slab and coverage, and the slab's size wasn't varied for this case."], "reacting_bonds": {"site_and_mechanism": "at an OH bonded to one Sn, with the proton of a neighbour, an OH bonded to two Sn", "bonds_to_form": ["H167–H182", "Sn181–O174"], "bonds_to_break": ["O161–H167", "Sn181–H182"]}, "outcome": "One saddle was found on the path.", "values": [{"quantity": "barrier", "definition": "The energy of the saddle less that of the adsorbed complex. The path itself starts 0.11 eV above the latter, and no barrier between those two was calculated.", "eV": {"r²SCAN+rVV10": 0.96, "HSE06-D3(BJ)": 1.12, "rev-vdW-DF2": 1.01, "RPBE": 1.11, "ωB97M-V": 1.23}, "agreement": "The slab's 4 methods with dispersion span 0.27 eV, or 28% of r²SCAN+rVV10's value.", "zero_point_term_to_add_eV": {"r²SCAN+rVV10": -0.09}}, {"quantity": "saddle's energy from the gas", "definition": "The energy of the saddle less that of the reactants apart. It's negative where the saddle lies below the gas's level.", "eV": {"r²SCAN+rVV10": 0.66, "HSE06-D3(BJ)": 0.73, "rev-vdW-DF2": 0.76, "RPBE": 1.3, "ωB97M-V": 0.9}, "agreement": "The slab's 4 methods with dispersion agree on the sign, and span 0.24 eV, or 36% of r²SCAN+rVV10's value. RPBE, without dispersion, has the same sign as r²SCAN+rVV10.", "zero_point_term_to_add_eV": {"r²SCAN+rVV10": -0.05}}, {"quantity": "reverse barrier", "definition": "The energy of the saddle less that of the path's end.", "eV": {"r²SCAN+rVV10": 0.93, "HSE06-D3(BJ)": 0.99, "rev-vdW-DF2": 1.03, "RPBE": 1.07, "ωB97M-V": 1.15}, "agreement": "The slab's 4 methods with dispersion span 0.22 eV, or 24% of r²SCAN+rVV10's value.", "zero_point_term_to_add_eV": {"r²SCAN+rVV10": 0.05}}, {"quantity": "largest rise", "definition": "Each method's own largest rise from one state to a later one, between the reactants and the products, among the states that it calculated. In r²SCAN+rVV10 it's from the adsorbed complex to the saddle.", "eV": {"r²SCAN+rVV10": 0.96, "HSE06-D3(BJ)": 1.12, "rev-vdW-DF2": 1.01, "RPBE": 1.3, "ωB97M-V": 1.23}, "agreement": "The slab's 4 methods with dispersion span 0.27 eV, or 28% of r²SCAN+rVV10's value.", "zero_point_term_to_add_eV": {"r²SCAN+rVV10": -0.09}}, {"quantity": "adsorption energy", "definition": "The energy of the adsorbed complex less that of the reactants apart. It's negative where the gas binds, before it reacts. Only places near the reacting sites were searched.", "eV": {"r²SCAN+rVV10": -0.3, "HSE06-D3(BJ)": -0.39, "rev-vdW-DF2": -0.25, "RPBE": 0.19, "ωB97M-V": -0.33}, "agreement": "The slab's 4 methods with dispersion agree on the sign, and span 0.14 eV, or 47% of r²SCAN+rVV10's value. RPBE, without dispersion, has the opposite sign to r²SCAN+rVV10.", "zero_point_term_to_add_eV": {"r²SCAN+rVV10": 0.04}}, {"quantity": "reaction energy", "definition": "The energy of the products apart less that of the reactants apart. It's negative where the step releases energy. The surface after was relaxed from this path's end, and may not be in its lowest form.", "eV": {"r²SCAN+rVV10": -0.19, "HSE06-D3(BJ)": -0.17, "rev-vdW-DF2": -0.19, "RPBE": 0.21, "ωB97M-V": -0.16}, "agreement": "The slab's 4 methods with dispersion agree on the sign, and span 0.03 eV, or 16% of r²SCAN+rVV10's value. RPBE, without dispersion, has the opposite sign to r²SCAN+rVV10.", "zero_point_term_to_add_eV": {"r²SCAN+rVV10": -0.16}}, {"quantity": "reaction energy to the lowest product found", "definition": "The same equation's energy, to the lowest product of a separate search over sites and conformers, which a learned potential proposed and DFT relaxed. No path to that product was calculated. This case's series take this value. Its route or site, before it relaxed: at an OH bonded to two Sn, with that group's own hydrogen. In it O161 is bonded to Sn181, Sn150 and Sn147; Sn181 is bonded to H184, H185, H182 and O161.", "eV": {"r²SCAN+rVV10": -0.37, "HSE06-D3(BJ)": -0.35, "rev-vdW-DF2": -0.26, "RPBE": 0.21, "ωB97M-V": -0.4}, "agreement": "The slab's 4 methods with dispersion agree on the sign, and span 0.14 eV, or 38% of r²SCAN+rVV10's value. RPBE, without dispersion, has the opposite sign to r²SCAN+rVV10."}, {"quantity": "reaction energy before anything leaves", "definition": "The energy of the path's end less that of the reactants apart.", "eV": {"r²SCAN+rVV10": -0.27, "HSE06-D3(BJ)": -0.26, "rev-vdW-DF2": -0.27, "RPBE": 0.23, "ωB97M-V": -0.25}, "agreement": "The slab's 4 methods with dispersion agree on the sign, and span 0.02 eV, or 7% of r²SCAN+rVV10's value. RPBE, without dispersion, has the opposite sign to r²SCAN+rVV10.", "zero_point_term_to_add_eV": {"r²SCAN+rVV10": -0.1}}, {"quantity": "desorption energy of what leaves", "definition": "The energy of the products apart less that of the path's end. It includes the surface's relaxation afterwards, and no barrier to it was searched for.", "eV": {"r²SCAN+rVV10": 0.08, "HSE06-D3(BJ)": 0.09, "rev-vdW-DF2": 0.07, "RPBE": -0.02, "ωB97M-V": 0.09}, "agreement": "The slab's 4 methods with dispersion agree on the sign, and span 0.02 eV.", "zero_point_term_to_add_eV": {"r²SCAN+rVV10": -0.06}}], "rate_constants": {"about": "log₁₀ of rates in s⁻¹ over one saddle at one site, by harmonic transition-state theory. Each takes its method's energies, and r²SCAN+rVV10's quantum vibrations of the atoms that the zero-point terms cover, with those under 50 cm⁻¹ raised to that. The spread is that of the methods with dispersion. It isn't the whole error, since tunnelling, other paths, anharmonic motion and the other atoms' entropy are left out. None is given where a barrier is too low for the theory, or from a molecule that the method binds by under 3kT. They haven't been checked against measurements, and aren't rates of growth or etching.", "tables": [{"of": "From the gas over the saddle. It's for a free site and an ideal gas at 1 Torr, and holds while adsorbed molecules mostly desorb again. None is given where they would mostly fill the site.", "rates": [{"celsius": 100, "log10_per_second": {"r²SCAN+rVV10": -6.5, "HSE06-D3(BJ)": -7.5, "rev-vdW-DF2": -7.9, "RPBE": -15.2, "ωB97M-V": -9.8}, "spread_in_decades": 3.3}, {"celsius": 200, "log10_per_second": {"r²SCAN+rVV10": -4.7, "HSE06-D3(BJ)": -5.5, "rev-vdW-DF2": -5.8, "RPBE": -11.6, "ωB97M-V": -7.3}, "spread_in_decades": 2.6}, {"celsius": 300, "log10_per_second": {"r²SCAN+rVV10": -3.5, "HSE06-D3(BJ)": -4.1, "rev-vdW-DF2": -4.4, "RPBE": -9.1, "ωB97M-V": -5.6}, "spread_in_decades": 2.1}, {"celsius": 400, "log10_per_second": {"r²SCAN+rVV10": -2.6, "HSE06-D3(BJ)": -3.1, "rev-vdW-DF2": -3.4, "RPBE": -7.4, "ωB97M-V": -4.4}, "spread_in_decades": 1.8}]}, {"of": "From the adsorbed complex over the saddle. The molecule can desorb instead, so this doesn't rank gases by how readily they react.", "rates": [{"celsius": 100, "log10_per_second": {"r²SCAN+rVV10": 0.2, "HSE06-D3(BJ)": -2.1, "rev-vdW-DF2": -0.6, "RPBE": null, "ωB97M-V": -3.6}, "spread_in_decades": 3.8}, {"celsius": 200, "log10_per_second": {"r²SCAN+rVV10": 2.6, "HSE06-D3(BJ)": 0.9, "rev-vdW-DF2": 2.0, "RPBE": null, "ωB97M-V": -0.3}, "spread_in_decades": 2.9}, {"celsius": 300, "log10_per_second": {"r²SCAN+rVV10": 4.2, "HSE06-D3(BJ)": 2.8, "rev-vdW-DF2": 3.7, "RPBE": null, "ωB97M-V": 1.8}, "spread_in_decades": 2.4}, {"celsius": 400, "log10_per_second": {"r²SCAN+rVV10": 5.3, "HSE06-D3(BJ)": 4.1, "rev-vdW-DF2": 4.9, "RPBE": null, "ωB97M-V": 3.3}, "spread_in_decades": 2.0}]}]}, "states": {"about": "All of these are r²SCAN+rVV10's, unless a key names another method. An atom's number is its place in the cell, and a bonded neighbour is any atom within about 1.3 times the sum of the covalent radii, which at a saddle can be a mere contact. Energies count from the surface before the step, with any arriving gas far away. An imaginary wavenumber is from DFT's curvature along a direction that the optimiser's model gave, so its size is a lower limit. Stiff vibrations are the harmonic ones above 1300 cm⁻¹, of the atoms around the reacting bonds alone. A slab's gap and edges are those of the whole thin slab at its k-points, surface states and underside included, so they aren't the material's own. Where a molecule has no bound empty level, its LUMO is a state of its box. The dipole is the whole cell's, and is positive where its positive end is on top.", "in_order": [{"state": "the surface before the step", "is": "a minimum", "lengths_Å": {"O161–H167": 1.0}, "stiff_vibrations_per_cm": [3002, 3735], "bonded_neighbours_Å": {"O161": "H167 1.00, Sn150 2.10, Sn147 2.11", "H167": "O161 1.00", "O174": "H175 0.97, Sn144 2.02"}, "bader_charges_e": {"O161": -1.27, "H167": 0.64, "O174": -1.24}, "gap_eV": {"r²SCAN+rVV10": 2.29, "HSE06-D3(BJ)": 3.39}, "band_edges_from_the_vacuum_eV": {"r²SCAN+rVV10": {"highest_filled": -7.49, "lowest_empty": -5.2}, "HSE06-D3(BJ)": {"highest_filled": -8.39, "lowest_empty": -5.0}}, "dipole_e_Å": -0.01}, {"state": "the arriving gas", "is": "a molecule of SnH₄", "lengths_Å": {"Sn181–H182": 1.7}, "stiff_vibrations_per_cm": [1944, 1950, 1950, 1950], "bonded_neighbours_Å": {"Sn181": "H185 1.70, H183 1.70, H184 1.70, H182 1.70", "H182": "Sn181 1.70"}, "bader_charges_e": {"Sn181": 1.36, "H182": -0.34}, "homo_lumo_gap_eV": {"r²SCAN+rVV10": 7.91, "HSE06-D3(BJ)": 8.1}}, {"state": "the adsorbed complex", "is": "a minimum off the path, the lowest that was found with the gas whole, which may lie at another site", "energy_eV": -0.3, "lengths_Å": {"Sn181–H182": 1.71, "Sn181–O158": 3.2, "Sn181–O174": 3.58}, "stiff_vibrations_per_cm": [1924, 1929, 1937, 1944, 2933, 3696], "bonded_neighbours_Å": {"O158": "H164 1.01, Sn148 2.11, Sn146 2.11", "O174": "H175 0.97, Sn144 2.03", "Sn181": "H182 1.71, H183 1.71, H185 1.71, H184 1.71", "H182": "Sn181 1.71"}, "bader_charges_e": {"O158": -1.29, "O174": -1.24, "Sn181": 1.39, "H182": -0.34, "sum over the atoms from the gas": 0.02}, "gap_eV": {"r²SCAN+rVV10": 2.27, "HSE06-D3(BJ)": 3.25}, "dipole_e_Å": -0.06}, {"state": "the path's start", "is": "a minimum", "energy_eV": -0.19, "lengths_Å": {"H167–H182": 2.55, "Sn181–O174": 3.64, "O161–H167": 1.0, "Sn181–H182": 1.7}}, {"state": "the saddle", "is": "a saddle", "energy_eV": 0.66, "lengths_Å": {"H167–H182": 0.88, "Sn181–O174": 2.26, "O161–H167": 1.37, "Sn181–H182": 2.01}, "angles_deg": {"O161–H167–H182": 168, "Sn181–H182–H167": 148, "H182–Sn181–O174": 73}, "imaginary_wavenumber_per_cm": 319, "stiff_vibrations_per_cm": [1860, 1869, 1881, 2370, 3690], "bonded_neighbours_Å": {"O161": "Sn147 2.03, Sn150 2.03", "H167": "H182 0.88", "O174": "H175 0.97, Sn144 2.08, Sn181 2.26", "Sn181": "H185 1.72, H183 1.72, H184 1.73, H182 2.01, O174 2.26, O172 2.53", "H182": "H167 0.88, Sn181 2.01"}, "bader_charges_e": {"O161": -1.22, "H167": 0.37, "O174": -1.24, "Sn181": 1.72, "H182": -0.35}, "gap_eV": {"r²SCAN+rVV10": 1.84, "HSE06-D3(BJ)": 2.58}, "dipole_e_Å": 0.05, "other_bonds_since_the_reactants": "O172–Sn181 formed"}, {"state": "the path's end", "is": "a minimum", "energy_eV": -0.27, "lengths_Å": {"H167–H182": 0.74, "Sn181–O174": 2.05, "O161–H167": 2.69, "Sn181–H182": 3.77}, "stiff_vibrations_per_cm": [1895, 1971, 2005, 2711, 4374], "bonded_neighbours_Å": {"O161": "Sn147 2.02, Sn150 2.02", "H167": "H182 0.74", "O174": "H175 1.02, Sn181 2.05, Sn144 2.11", "Sn181": "H185 1.69, H183 1.70, H184 1.72, O174 2.05", "H182": "H167 0.74"}, "bader_charges_e": {"O161": -1.27, "H167": 0.02, "O174": -1.3, "Sn181": 1.69, "H182": -0.02}, "gap_eV": {"r²SCAN+rVV10": 2.27, "HSE06-D3(BJ)": 3.37}, "dipole_e_Å": 0.33}, {"state": "the surface after the step", "is": "a minimum", "lengths_Å": {"Sn181–O174": 2.05}, "stiff_vibrations_per_cm": [1893, 1967, 2006, 2705], "bonded_neighbours_Å": {"O161": "Sn147 2.02, Sn150 2.02", "O174": "H175 1.02, Sn181 2.05, Sn144 2.11", "Sn181": "H185 1.69, H183 1.70, H184 1.72, O174 2.05"}, "bader_charges_e": {"O161": -1.26, "O174": -1.3, "Sn181": 1.69}, "gap_eV": {"r²SCAN+rVV10": 2.27, "HSE06-D3(BJ)": 3.36}, "band_edges_from_the_vacuum_eV": {"r²SCAN+rVV10": {"highest_filled": -6.99, "lowest_empty": -4.72}, "HSE06-D3(BJ)": {"highest_filled": -7.86, "lowest_empty": -4.49}}, "dipole_e_Å": 0.34}, {"state": "the leaving gas", "is": "a molecule of H₂", "lengths_Å": {"H167–H182": 0.74}, "stiff_vibrations_per_cm": [4429], "bonded_neighbours_Å": {"H167": "H182 0.74", "H182": "H167 0.74"}, "bader_charges_e": {"H167": 0.0, "H182": 0.0}, "homo_lumo_gap_eV": {"r²SCAN+rVV10": 10.91, "HSE06-D3(BJ)": 11.49}}]}, "structures": {"about": "Positions in Å of the reacting groups and the atoms that hold them, with the vacuum along +z. The slab is periodic in its plane, so two bonded atoms may be printed a cell apart. The minima and saddles are r²SCAN+rVV10's.", "the path's start": "Sn144 5.90 8.31 18.51; Sn147 2.68 10.12 18.44; Sn150 5.30 11.96 18.43; O161 4.08 10.92 19.79; H167 4.60 10.18 20.22; O172 2.99 6.93 20.46; O174 5.68 8.80 20.46; H175 5.23 8.09 20.94; Sn181 3.72 8.81 23.52; H182 3.06 9.61 22.17; H183 2.46 8.15 24.46; H184 4.61 9.93 24.46; H185 4.76 7.56 23.02", "the saddle": "Sn144 5.91 8.28 18.49; Sn147 2.70 10.16 18.46; Sn150 5.27 11.93 18.51; O161 4.01 10.97 19.78; H167 4.08 10.07 20.81; O172 3.08 6.89 20.50; O174 5.98 8.17 20.57; H175 6.65 7.49 20.72; Sn181 4.60 7.77 22.32; H182 3.95 9.46 21.43; H183 3.03 7.78 23.05; H184 5.64 8.75 23.28; H185 5.22 6.17 22.26", "the path's end": "Sn144 5.90 8.31 18.45; Sn147 2.72 10.15 18.49; Sn150 5.26 11.93 18.50; O161 4.11 10.85 19.77; H167 5.32 11.37 22.12; O172 3.01 6.90 20.47; O174 5.56 8.76 20.48; H175 4.96 9.59 20.38; Sn181 5.21 7.60 22.13; H182 5.82 11.29 22.66; H183 3.78 8.18 22.85; H184 6.57 8.15 23.03; H185 5.39 5.98 21.70"}, "run_times": ["search for the step's paths with the learned potential PET-MAD and D3(BJ) (185 atoms): 3,678 s on 16 vCPUs (Intel Xeon).", "first guesses at the step's saddles with the learned potential PET-MAD and D3(BJ) (185 atoms): 464 s on 16 vCPUs (Intel Xeon).", "searches for saddles and their ends with a learned potential, and not DFT, 3 runs (185 atoms): 36 to 129 s each on one shared H100.", "turning groups about their bonds, with no energies: 4 s on 4 vCPUs (AMD EPYC).", "relaxations with a learned potential, and not DFT, 2 runs (183 to 185 atoms): 24 to 52 s each on one shared H100.", "checks of the proposed structures with the learned potential PET-MAD and D3(BJ), 2 runs (185 atoms): 59 to 256 s each on 8 vCPUs (AMD EPYC, Intel Xeon).", "r²SCAN+rVV10 relaxation in our DFT code, with the learned potential PET-MAD choosing the steps, 10 runs (180 to 185 atoms): 51 to 185 s each on 16 vCPUs (AMD EPYC, Intel Xeon).", "r²SCAN+rVV10 single point in our DFT code, with a search for lower electronic states, 13 runs (180 to 185 atoms): 71 to 322 s each on 16 vCPUs (AMD EPYC, Intel Xeon, Intel Xeon 6975P-C).", "r²SCAN+rVV10 relaxation of a molecule in our DFT code, with the learned potential PET-MAD choosing the steps, 2 runs (2 to 5 atoms): 11 to 21 s each on 8 vCPUs (AMD EPYC, Intel Xeon).", "r²SCAN+rVV10 single point of a molecule in our DFT code, with a search for lower electronic states, 2 runs (2 to 5 atoms): 20 to 30 s each on 8 vCPUs (AMD EPYC, AMD EPYC 9755).", "r²SCAN+rVV10 search for saddles and their ends in our DFT code, with the learned potential PET-MAD choosing the steps (185 atoms): 3,215 s on 16 vCPUs (Intel Xeon).", "search for the lowest product with the learned potential PET-MAD and D3(BJ) (185 atoms): 860 s on 16 vCPUs (AMD EPYC).", "rev-vdW-DF2 single point in our DFT code, with a search for lower electronic states, 2 runs (180 to 183 atoms): 87 to 148 s each on 16 vCPUs (AMD EPYC, Intel Xeon).", "RPBE single point in our DFT code, with a search for lower electronic states, 2 runs (180 to 183 atoms): 76 to 106 s each on 16 vCPUs (AMD EPYC, Intel Xeon).", "HSE06-D3(BJ) single point in our DFT code, with a search for lower electronic states (183 atoms): 22 s on one H100.", "ωB97M-V single point in our DFT code, with a search for lower electronic states, 2 runs (180 to 183 atoms): 34 to 38 s each on one H100.", "rev-vdW-DF2 single point of a molecule in our DFT code, with a search for lower electronic states, 2 runs (2 to 5 atoms): 12 to 16 s each on 8 vCPUs (AMD EPYC).", "RPBE single point of a molecule in our DFT code, with a search for lower electronic states, 2 runs (2 to 5 atoms): 6 to 7 s each on 8 vCPUs (AMD EPYC).", "HSE06-D3(BJ) single point of a molecule in our DFT code, with a search for lower electronic states, 2 runs (2 to 5 atoms): 9 to 22 s each on 8 vCPUs (AMD EPYC).", "ωB97M-V single point of a molecule in our DFT code, with a search for lower electronic states, 2 runs (2 to 5 atoms): 28 to 61 s each on 8 vCPUs (AMD EPYC).", "HSE06-D3(BJ) single point in our DFT code, with a search for lower electronic states (180 atoms): 20 s on one H200.", "rev-vdW-DF2 single points on 4 structures in our DFT code, with a search for lower electronic states (185 atoms): 375 s on 16 vCPUs (Intel Xeon).", "RPBE single points on 4 structures in our DFT code, with a search for lower electronic states (185 atoms): 359 s on 16 vCPUs (Intel Xeon).", "HSE06-D3(BJ) single points on 4 structures in our DFT code, with a search for lower electronic states (185 atoms): 73 s on one H100.", "ωB97M-V single points on 4 structures in our DFT code, with a search for lower electronic states (185 atoms): 137 s on one H100.", "r²SCAN+rVV10 force constants by finite differences in our DFT code, 5 runs (180 to 185 atoms): 633 to 2,293 s each on 16 vCPUs (AMD EPYC, Intel Xeon).", "r²SCAN+rVV10 force constants by finite differences in our DFT code, 2 runs (2 to 5 atoms): 28 to 86 s each on 8 vCPUs (AMD EPYC)."]}